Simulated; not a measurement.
{"formula": "VMoPt2", "space_group": "P4/mmm", "property": "magnetic ordering temperature, exchange couplings and magnons", "method": {"name": "r²SCAN linear response, with a classical Monte Carlo", "program": "The DFT code and UppASD 6.0.2"}, "notes": ["The spins are turned slightly, with all the electrons free to relax, and the energy is mapped on E = −Σ J e·e over pairs of unit vectors, so a positive J favours parallel spins.", "The Curie–Weiss temperature is much rougher than an ordering temperature, and can have the wrong sign where couplings compete.", "A coupling's neighbours are the number of such pairs that an atom of its first site has, on average.", "The values leave out spin–orbit coupling.", "The remaining notes are on the crystal's structure and ground state.", "r²SCAN can give a metal moments that are too large, or that the real one lacks, and can choose the wrong order."], "caution": "Some of these results are doubtful; see the notes after them.", "structure": {"cell": {"a": 3.819, "c": 4.033}, "sites": [["V", "1a", 0, 0, 0], ["Mo", "1c", 0.5, 0.5, 0], ["Pt", "2e", 0, 0.5, 0.5]], "relaxed_in": "r²SCAN", "starting_structure": "a calculated one from the Alexandria database"}, "values": {"curie_temperature_K": 494, "mean_field_temperature_K": 636, "curie_weiss_temperature_K": 636, "model_keeps_the_order": true, "magnon_bandwidth_meV": 457, "mean_spins_by_hirshfeld_partitioning_μB": {"V": 1.12}, "chief_couplings": [{"pair": "V–V", "distance_Å": 3.82, "neighbours": 4, "J_meV": 10.1}, {"pair": "V–V", "distance_Å": 4.03, "neighbours": 2, "J_meV": -2.1}, {"pair": "V–V", "distance_Å": 5.4, "neighbours": 4, "J_meV": 22.2}, {"pair": "V–V", "distance_Å": 5.55, "neighbours": 8, "J_meV": 3.6}, {"pair": "V–V", "distance_Å": 8.07, "neighbours": 2, "J_meV": -1.7}, {"pair": "V–V", "distance_Å": 9.44, "neighbours": 16, "J_meV": -1.3}, {"pair": "V–V", "distance_Å": 10.8, "neighbours": 4, "J_meV": 5.3}]}, "ground_state": {"method": "r²SCAN", "program": "dft", "energy_above_hull_meV_per_atom": 58, "magnetic_order": "ferrimagnetic"}, "notes_on_the_results": {"notes": ["In this calculation it is a metal. The moment on Mo (0.63 μB) counts as induced, and not as a spin. Induced moments are by Hirshfeld's partitioning. The spins of V are given the atoms' own moments, by Hirshfeld's partitioning, since the DFT code's figure for the moment that turns with each is much smaller, or of the other sign. The magnons depend on that choice, and are rough.", "All of one atom's couplings add up to: V +164 meV. The model fades them out between 12 and 24 Å, and each sum is of the faded ones, though the chief couplings are given whole.", "In the model this order is stable against every small turn, so no spiral, canting or other order lies lower.", "Moments this small change their size as they turn, which the model leaves out, so the temperatures may be wrong by a factor of two or more.", "The magnons are from linear spin-wave theory without anisotropy, and the stiffness D of ħω = Dq² is 2260 meV Å², the geometric mean of three principal values that run from 460 to 5000. That is an exchange stiffness A of 6.6 pJ/m. The stiffness is for the crystal's own net moment, which is 0.38 times the sum of the model's spins. With the two so far apart, neither stiffness is given as a value. The higher magnons would be broadened by the electrons' spin flips. The model holds these small moments at a fixed size, so its magnons may be far off.", "The response is on a k-mesh of 1,458 points, with a smearing of 0.1 eV.", "A metal's distant couplings converge slowly. In our test on 142 metals of up to 16 atoms, by the force theorem, a k-mesh 1.5 times as fine, with the couplings faded out by 36 Å, changed the mean-field temperature by a median 1%. It changed those stiffnesses and magnon speeds that we would give as values by a median 3%, and one in ten by over 14%, and it reversed the order's stability against small turns in 9 of the metals."]}, "run_times": {"this_property": ["r²SCAN single point (4 atoms, 250 k-points, spin-polarised, light settings): 5 s on 4 vCPUs (AMD EPYC).", "r²SCAN single point with exchange couplings (4 atoms, 1,458 k-points, spin-polarised): 5.1 min on 4 vCPUs (Intel Xeon).", "UppASD, classical Heisenberg Monte Carlo temperature scan with the model's ground state and spin waves (1 spin and 493 couplings per cell, supercells of some thousands of spins): 7.2 min on 2 vCPUs (AMD EPYC).", "Together these used 35 vCPU-minutes."]}}